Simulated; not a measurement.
{"formula": "C12H19CuN5O2S", "space_group": "P-1", "property": "electric field gradients and quadrupole couplings", "method": {"name": "r²SCAN+rVV10", "program": "dft", "known_error": "In our tests on 74 crystals, none a known magnet or with a U, 83 quadrupole couplings lay typically 10% from the measured ones, but small ones can be far off, and in four salts with nearly degenerate d orbitals Fe's Mössbauer splittings were mostly 1.6 to 3 times too large."}, "notes": ["The gradients are for atoms at rest. Vzz is the tensor's principal value of largest size. A coupling is the size of eQVzz/h, for the isotope's tabulated quadrupole moment Q (Stone, IAEA, INDC(NDS)-0833, 2021). A site's number counts its element's sites in the structure's order.", "The gradients are those of the magnetic state, whose order, uneven filling of the orbitals or slight distortion can give a site a gradient or an asymmetry that the structure's symmetry forbids. Where it makes a site's atoms differ, the largest is given. An NQR line leaves out the hyperfine field of that order, which would split it.", "Our tests had no ²H, and no ¹⁴N in a molecule. Where water or a CH₃, NH₃ or NH₄ group turns, a measured coupling is an average, and can be far smaller.", "The remaining notes are on the crystal's structure and ground state.", "Without a U, the gap in r²SCAN+rVV10 of a compound with moments on an open d shell can be several times too narrow.", "r²SCAN+rVV10 can choose the wrong magnetic order, or give one to a crystal that really has none."], "caution": "Some of these results are doubtful; see the notes after them.", "values": {"sites": {"Cu": {"Vzz_1e21_V_per_m2": -4.7, "asymmetry": 0.25, "Vzz_axis": "at 77° to its shortest bond (to N)", "isotope": "63Cu", "quadrupole_coupling_size_MHz": 25.0, "highest_NQR_line_MHz": 12.6}, "C1": {"Vzz_1e21_V_per_m2": 2.82, "asymmetry": 0.38}, "C2": {"Vzz_1e21_V_per_m2": 3.43, "asymmetry": 0.22}, "C3": {"Vzz_1e21_V_per_m2": 2.16, "asymmetry": 0.62}, "C4": {"Vzz_1e21_V_per_m2": -0.79, "asymmetry": 0.86}, "C5": {"Vzz_1e21_V_per_m2": -1.23, "asymmetry": 0.47}, "C6": {"Vzz_1e21_V_per_m2": 2.64, "asymmetry": 0.19}, "C7": {"Vzz_1e21_V_per_m2": -3.0, "asymmetry": 0.01}, "C8": {"Vzz_1e21_V_per_m2": 3.51, "asymmetry": 0.27}, "C9": {"Vzz_1e21_V_per_m2": 1.04, "asymmetry": 0.78}, "C10": {"Vzz_1e21_V_per_m2": 1.01, "asymmetry": 0.68}, "C11": {"Vzz_1e21_V_per_m2": 1.21, "asymmetry": 0.22}, "C12": {"Vzz_1e21_V_per_m2": 0.95, "asymmetry": 0.62}, "O1": {"Vzz_1e21_V_per_m2": 20.3, "asymmetry": 0.48, "isotope": "17O", "quadrupole_coupling_size_MHz": 12.5, "highest_NQR_line_MHz": 3.61}, "O2": {"Vzz_1e21_V_per_m2": 20.8, "asymmetry": 0.48, "isotope": "17O", "quadrupole_coupling_size_MHz": 12.9, "highest_NQR_line_MHz": 3.7}, "N1": {"Vzz_1e21_V_per_m2": -5.16, "asymmetry": 0.32, "isotope": "14N", "quadrupole_coupling_size_MHz": 2.55, "highest_NQR_line_MHz": 2.12}, "N2": {"Vzz_1e21_V_per_m2": -8.13, "asymmetry": 0.95, "isotope": "14N", "quadrupole_coupling_size_MHz": 4.02, "highest_NQR_line_MHz": 3.97}, "N3": {"Vzz_1e21_V_per_m2": -7.44, "asymmetry": 0.34, "isotope": "14N", "quadrupole_coupling_size_MHz": 3.68, "highest_NQR_line_MHz": 3.07}, "N4": {"Vzz_1e21_V_per_m2": -5.95, "asymmetry": 0.26, "isotope": "14N", "quadrupole_coupling_size_MHz": 2.94, "highest_NQR_line_MHz": 2.4}, "N5": {"Vzz_1e21_V_per_m2": -4.15, "asymmetry": 0.75, "isotope": "14N", "quadrupole_coupling_size_MHz": 2.05, "highest_NQR_line_MHz": 1.92}, "H1": {"Vzz_1e21_V_per_m2": 1.71, "asymmetry": 0.35, "isotope": "2H", "quadrupole_coupling_size_MHz": 0.119, "highest_NQR_line_MHz": 0.099}, "H2": {"Vzz_1e21_V_per_m2": 2.6, "asymmetry": 0.07, "isotope": "2H", "quadrupole_coupling_size_MHz": 0.18, "highest_NQR_line_MHz": 0.138}, "H3": {"Vzz_1e21_V_per_m2": 2.65, "asymmetry": 0.05, "isotope": "2H", "quadrupole_coupling_size_MHz": 0.183, "highest_NQR_line_MHz": 0.14}, "H4": {"Vzz_1e21_V_per_m2": 2.63, "asymmetry": 0.05, "isotope": "2H", "quadrupole_coupling_size_MHz": 0.181, "highest_NQR_line_MHz": 0.138}, "H5": {"Vzz_1e21_V_per_m2": 2.76, "asymmetry": 0.03, "isotope": "2H", "quadrupole_coupling_size_MHz": 0.191, "highest_NQR_line_MHz": 0.145}, "H6": {"Vzz_1e21_V_per_m2": 2.72, "asymmetry": 0.02, "isotope": "2H", "quadrupole_coupling_size_MHz": 0.188, "highest_NQR_line_MHz": 0.142}, "H7": {"Vzz_1e21_V_per_m2": 2.79, "asymmetry": 0.04, "isotope": "2H", "quadrupole_coupling_size_MHz": 0.193, "highest_NQR_line_MHz": 0.146}, "H8": {"Vzz_1e21_V_per_m2": 2.73, "asymmetry": 0.04, "isotope": "2H", "quadrupole_coupling_size_MHz": 0.189, "highest_NQR_line_MHz": 0.144}, "H9": {"Vzz_1e21_V_per_m2": 2.76, "asymmetry": 0.02, "isotope": "2H", "quadrupole_coupling_size_MHz": 0.191, "highest_NQR_line_MHz": 0.144}, "H10": {"Vzz_1e21_V_per_m2": 2.68, "asymmetry": 0.04, "isotope": "2H", "quadrupole_coupling_size_MHz": 0.185, "highest_NQR_line_MHz": 0.141}, "H11": {"Vzz_1e21_V_per_m2": 2.58, "asymmetry": 0.01, "isotope": "2H", "quadrupole_coupling_size_MHz": 0.178, "highest_NQR_line_MHz": 0.134}, "H12": {"Vzz_1e21_V_per_m2": 2.69, "asymmetry": 0.04, "isotope": "2H", "quadrupole_coupling_size_MHz": 0.186, "highest_NQR_line_MHz": 0.141}, "H13": {"Vzz_1e21_V_per_m2": 2.82, "asymmetry": 0.04, "isotope": "2H", "quadrupole_coupling_size_MHz": 0.195, "highest_NQR_line_MHz": 0.148}, "H14": {"Vzz_1e21_V_per_m2": 2.84, "asymmetry": 0.03, "isotope": "2H", "quadrupole_coupling_size_MHz": 0.196, "highest_NQR_line_MHz": 0.149}, "H15": {"Vzz_1e21_V_per_m2": 2.62, "asymmetry": 0.06, "isotope": "2H", "quadrupole_coupling_size_MHz": 0.181, "highest_NQR_line_MHz": 0.139}, "H16": {"Vzz_1e21_V_per_m2": 2.73, "asymmetry": 0.03, "isotope": "2H", "quadrupole_coupling_size_MHz": 0.188, "highest_NQR_line_MHz": 0.143}, "H17": {"Vzz_1e21_V_per_m2": 2.76, "asymmetry": 0.02, "isotope": "2H", "quadrupole_coupling_size_MHz": 0.191, "highest_NQR_line_MHz": 0.144}, "H18": {"Vzz_1e21_V_per_m2": 2.77, "asymmetry": 0.04, "isotope": "2H", "quadrupole_coupling_size_MHz": 0.191, "highest_NQR_line_MHz": 0.146}, "H19": {"Vzz_1e21_V_per_m2": 2.69, "asymmetry": 0.03, "isotope": "2H", "quadrupole_coupling_size_MHz": 0.186, "highest_NQR_line_MHz": 0.141}, "S": {"Vzz_1e21_V_per_m2": 20.8, "asymmetry": 0.41, "isotope": "33S", "quadrupole_coupling_size_MHz": 35.0, "highest_NQR_line_MHz": 18.0}}}, "structure": {"cell": {"a": 6.876, "b": 7.671, "c": 13.962, "alpha": 88.83, "beta": 97.04, "gamma": 100.88}, "sites": [["Cu", "2i", 0.102, 0.3895, 0.3088], ["C", "2i", 0.0048, 0.6637, 0.1654], ["C", "2i", 0.1586, 0.6447, 0.8598], ["C", "2i", 0.1912, 0.8237, 0.8158], ["C", "2i", 0.2188, 0.7513, 0.2018], ["C", "2i", 0.2302, 0.4456, 0.5044], ["C", "2i", 0.2605, 0.7853, 0.3102], ["C", "2i", 0.2528, 0.2259, 0.1348], ["C", "2i", 0.2684, 0.6188, 0.458], ["C", "2i", 0.2743, 0.4156, 0.6096], ["C", "2i", 0.2717, 0.6208, 0.9556], ["C", "2i", 0.3161, 0.9813, 0.8667], ["C", "2i", 0.3587, 0.7818, 0.5153], ["O", "2i", 0.1049, 0.1533, 0.4709], ["O", "2i", 0.1157, 0.9796, 0.68], ["N", "2i", 0.0358, 0.5232, 0.8093], ["N", "2i", 0.0987, 0.8254, 0.7296], ["N", "2i", 0.1496, 0.3163, 0.4435], ["N", "2i", 0.165, 0.1867, 0.0584], ["N", "2i", 0.224, 0.6218, 0.365], ["H", "2i", 0.0318, 0.9418, 0.6145], ["H", "2i", 0.0253, 0.3156, 0.9122], ["H", "2i", 0.0982, 0.2711, 0.8004], ["H", "2i", 0.1665, 0.8757, 0.3307], ["H", "2i", 0.2043, 0.5003, 0.6514], ["H", "2i", 0.2496, 0.8798, 0.166], ["H", "2i", 0.2636, 0.7297, 1.0032], ["H", "2i", 0.2172, 0.4945, 0.9891], ["H", "2i", 0.2191, 0.2774, 0.6265], ["H", "2i", 0.2758, 0.8881, 0.4953], ["H", "2i", 0.2353, 0.0282, 0.9211], ["H", "2i", 0.3214, 0.6706, 0.1798], ["H", "2i", 0.3619, 0.7591, 0.5926], ["H", "2i", 0.3538, 0.0878, 0.8157], ["H", "2i", 0.4158, 0.8536, 0.3283], ["H", "2i", 0.4296, 0.6286, 0.9477], ["H", "2i", 0.4343, 0.4476, 0.6336], ["H", "2i", 0.4535, 0.9482, 0.9039], ["H", "2i", 0.5126, 0.8284, 0.4999], ["S", "2i", 0.374, 0.282, 0.2418]], "relaxed_in": "r²SCAN+rVV10", "starting_structure": "a measured one from the Crystallography Open Database"}, "ground_state": {"method": "r²SCAN+rVV10", "program": "dft", "energy_above_hull_meV_per_atom": 261, "magnetic_order": "antiferromagnetic", "kind_of_order_is_decided_in_this_method": false}, "notes_on_the_results": {"notes": ["By Löwdin's projections, Cu's d orbitals hold 9.36 electrons, and dxy + dx²−y² − (dxz + dyz)/2 − dz² is −0.40, with z along the axis of Vzz. These counts move charge from anions to cations, so they compare only between sites with like neighbours, and to about 0.03 electron. A positive imbalance makes Vzz more positive, but uneven p orbitals, which aren't counted, often outweigh it.", "Where the asymmetry is near 1, Vzz's sign and axis say little.", "The remaining notes are on the crystal's structure and ground state.", "Its volume ends 8% smaller than in the measured structure from which it began. The calculation leaves out thermal and zero-point expansion.", "The magnetic order is undecided, since the lowest states are too close to rank with confidence.", "The gap depends on the order: in r²SCAN+rVV10 and on the same k-points, another state, with a net moment of 1.0 μB per formula unit, has a gap that is 0.06 eV narrower."]}, "run_times": {"this_property": ["r²SCAN+rVV10 single point with electric field gradients (80 atoms, 60 k-points, spin-polarised): 5.2 min on 16 vCPUs (Intel Xeon).", "r²SCAN+rVV10 single point (80 atoms, 60 k-points, spin-polarised): 8.6 min on 16 vCPUs (Intel Xeon).", "Together these used 3.7 vCPU-hours."]}}